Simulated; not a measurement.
{"material": "amorphous SiO₂/largely crystalline HfO₂ with an oxide layer of 75% W and 25% Na", "family": "dipole layers between amorphous silica and largely crystalline hafnia", "design": {"dopant": "W", "codopant": "Na", "share": 25}, "added_cations_1e14_per_cm2": {"Na": 1.81, "W": 5.44}, "method": "Learned potentials made this structure. NEP89 quenched the two films, and PET-MAD relaxed them, and then, with every mass set to 25 u, melted the middle of the stack at 5000 K, held it at 3200 K for 4.5 ps, cooled it to 1400 K in 9 ps and then to 100 K, and relaxed it. r²SCAN at 500 eV (PAW, Γ point, dipole correction) then relaxed it for up to 12 steps, towards 0.12 eV/Å. Atoms tagged 0 stayed where the potentials put them, and those tagged 2 moved as one body. The undoped stacks' and crystalline oxides' values were calculated beforehand in the DFT code, with the same PAW files. A threshold shift is the vacuum step of a blank, which is the same stack with a layer of HfO₂, less this stack's.", "check_against_measurements": "This method missed its check: for six elements, differences between mean shifts were 0.32 V off, where 0.25 was allowed and predicting no change gives 0.44. That supports a large change's direction, and not its size. The other quantities are unchecked. No measured shift was compared for Na. No measured shift was compared for W.", "limits": "There is no silicon channel, gate metal or fixed charge, and the layer was put at the interface by hand. The potentials have no explicit long-range electrostatics. PET-MAD's energies favour large dipoles more than r²SCAN's do, so it probably exaggerates differences between layers. The slab's free faces can set its gap. The melt's height is fixed by an assumed volume for each oxide, which the added thickness mostly repeats.", "note": "This is one small glass. Its step scatters from glass to glass by 0.6 to 1.2 V, depending on the layer, so only the mean of many is a prediction. A state's shares are as the DFT code divides it among the atoms, and another division would give other shares.", "zero_of_the_shifts": "The blank only adds HfO₂ to HfO₂, which should shift nothing, yet its vacuum step lies 0.26 ± 0.05 V from that of the stack with no layer, for an unknown cause. So the zero of these shifts is unsure by about that much, and those from the blank were mostly more negative than the measured ones.", "threshold_shift_of_all_cells_V": {"mean": -0.614, "standard_error": 0.08, "cells": 126, "mean_from_the_stack_with_no_layer": -0.355}, "r2SCAN": {"vacuum_step_hafnia_less_silica_eV": -0.726, "slab_gap_eV": 2.664, "highest_filled_state_shares": {"O": 0.95, "Si": 0.0, "Hf": 0.04, "W": 0.0, "Na": 0.0}, "lowest_empty_state_shares": {"O": 0.38, "Si": 0.0, "Hf": 0.04, "W": 0.58, "Na": 0.0}, "threshold_shift_V": -0.67, "largest_force_left_eV_per_angstrom": 0.339, "dopants": {"Na": {"effective_coordination_number": 3.31, "oxygen_bond_angstrom": 2.288, "share_of_its_oxygens_on_Si": 0.14, "share_of_its_oxygens_on_Hf": 0.29}, "W": {"effective_coordination_number": 4.36, "oxygen_bond_angstrom": 1.826, "share_of_its_oxygens_on_Si": 0.0, "share_of_its_oxygens_on_Hf": 0.6}}, "Si_O_Si_bridges": 48, "oxygens_on_one_Si": 0, "O_O_bonds": 0}, "structure_from_the_learned_potentials": {"cell_angstrom": [10.5, 10.5, 30.0], "elements": "O O Si O Si O O O O O Si Si O O O O O O O Si O O Si O O O O O Si O O O O Si O Si O Si O O Si O O O Si O O O Si O Si Si Si Si Si O O O O O O O O O Si Si Si Si O Si O Si O O O Hf O O O O O O O Hf Hf O O O O O Hf Hf O O O O O O Hf Hf O O Hf O Hf O O Hf Hf O Hf Hf O O Hf O Hf O O Hf O O O O O O Hf O Hf O O Hf O O O Hf O Hf Hf O O Hf Hf O O O O O O W W O W W O O O W O W O O Na O O O O O O Na O", "tags": "111011001000011111000100110010101011101010011011010000000011000001111111212212121112222111212211112111111221122112221222212122221122111211222112111111111111111111111111111", "positions_angstrom": [[2.251, 3.419, 11.684], [10.237, 4.706, 9.482], [2.068, 0.574, 9.427], [2.556, 7.418, 8.654], [1.37, 2.067, 11.773], [7.805, 1.673, 12.917], [2.048, 0.667, 7.827], [3.734, 3.728, 5.893], [1.609, 9.561, 9.782], [0.396, 8.59, 7.609], [4.088, 7.032, 8.303], [5.14, 9.681, 6.774], [4.251, 5.845, 7.216], [2.399, 0.998, 12.47], [4.174, 9.633, 11.727], [8.493, 4.026, 12.27], [0.157, 7.375, 9.837], [0.812, 5.641, 11.635], [7.866, 5.01, 7.504], [4.957, 4.532, 6.578], [5.914, 10.472, 7.976], [8.295, 10.454, 9.175], [1.022, 4.642, 8.467], [4.654, 8.32, 7.513], [6.642, 1.38, 10.524], [6.263, 8.914, 10.079], [7.579, 8.41, 7.805], [7.849, 2.363, 8.244], [9.0, 2.499, 12.168], [9.134, 9.117, 5.732], [0.019, 2.23, 12.65], [1.551, 3.405, 7.555], [7.275, 4.188, 9.868], [1.189, 8.236, 8.957], [6.639, 9.949, 12.423], [10.172, 6.01, 10.52], [2.941, 4.389, 16.656], [7.139, 3.821, 8.324], [3.534, 5.632, 11.751], [9.204, 5.132, 5.361], [2.191, 4.936, 11.153], [6.347, 9.361, 5.699], [3.873, 10.435, 6.101], [2.255, 4.925, 9.515], [5.654, 8.988, 11.576], [7.524, 7.031, 5.618], [6.118, 5.191, 11.761], [1.082, 1.584, 10.236], [2.306, 0.413, 6.243], [3.528, 0.955, 10.08], [7.704, 5.474, 5.956], [7.001, 9.549, 8.799], [0.225, 5.644, 5.749], [2.143, 3.384, 6.013], [7.676, 8.526, 6.179], [5.615, 3.677, 7.794], [6.231, 4.824, 5.549], [2.024, 1.841, 5.51], [4.861, 6.56, 9.67], [9.079, 2.07, 10.608], [0.423, 7.21, 5.293], [0.58, 5.734, 7.342], [1.295, 9.807, 5.577], [1.266, 4.502, 5.184], [0.193, 8.676, 6.017], [4.966, 6.224, 11.263], [7.631, 4.929, 11.244], [7.992, 1.481, 9.596], [8.627, 6.187, 10.978], [6.553, 1.039, 12.118], [5.004, 1.533, 12.419], [3.787, 0.693, 11.674], [9.198, 6.879, 22.981], [9.926, 5.865, 15.75], [7.449, 9.631, 24.755], [5.701, 8.342, 24.375], [1.208, 9.838, 18.554], [2.203, 4.359, 22.791], [0.173, 0.52, 21.18], [3.952, 1.949, 24.814], [0.17, 3.218, 20.479], [4.945, 4.684, 18.704], [3.398, 8.537, 20.399], [9.205, 3.1, 24.379], [0.45, 0.515, 23.281], [5.706, 4.35, 22.795], [0.454, 1.949, 24.808], [4.004, 9.804, 17.002], [7.551, 8.383, 20.825], [7.522, 0.577, 21.205], [9.199, 8.343, 24.374], [0.341, 4.885, 19.323], [3.946, 9.633, 24.749], [7.45, 7.191, 24.802], [6.386, 1.613, 18.586], [2.393, 4.212, 19.36], [3.79, 5.759, 21.228], [5.644, 6.913, 19.941], [7.45, 5.76, 23.275], [5.432, 8.73, 20.775], [4.311, 0.261, 21.16], [0.648, 8.468, 16.102], [2.012, 10.132, 20.307], [1.949, 4.052, 14.301], [7.66, 6.923, 19.347], [3.948, 7.193, 24.801], [3.95, 4.388, 24.747], [2.401, 3.071, 20.896], [9.304, 9.414, 20.657], [0.446, 9.634, 24.746], [3.949, 5.762, 23.275], [9.006, 4.311, 16.785], [7.447, 5.664, 21.047], [7.454, 1.947, 24.816], [3.951, 0.515, 23.287], [0.452, 4.39, 24.743], [2.119, 7.038, 20.728], [5.704, 9.601, 22.797], [2.201, 6.881, 22.977], [5.705, 3.097, 24.382], [2.203, 1.629, 22.993], [8.781, 2.814, 18.425], [5.7, 6.875, 22.985], [0.522, 4.096, 17.453], [2.198, 9.605, 22.791], [9.203, 4.354, 22.792], [2.203, 3.101, 24.377], [5.704, 1.626, 23.0], [10.044, 9.503, 17.545], [2.373, 1.491, 19.876], [9.201, 1.629, 22.995], [7.452, 0.512, 23.288], [0.579, 5.785, 21.14], [8.65, 8.635, 16.14], [7.555, 2.73, 16.179], [2.199, 8.345, 24.371], [1.878, 1.722, 15.854], [5.781, 1.568, 20.469], [0.45, 5.764, 23.269], [7.455, 4.387, 24.75], [9.194, 9.604, 22.795], [5.635, 4.856, 20.66], [8.98, 2.089, 20.418], [0.451, 7.194, 24.797], [5.643, 8.314, 15.487], [9.007, 0.372, 19.174], [10.155, 7.932, 13.531], [4.038, 6.878, 17.327], [0.684, 8.488, 20.846], [9.781, 7.585, 15.172], [5.616, 9.208, 17.15], [6.734, 0.043, 16.658], [7.828, 1.497, 17.382], [1.3, 3.356, 15.759], [9.312, 0.68, 16.675], [7.268, 5.29, 16.663], [7.828, 6.823, 14.476], [6.499, 6.598, 15.621], [1.866, 6.438, 18.807], [3.424, 5.406, 18.019], [5.771, 9.554, 19.027], [9.229, 8.246, 18.918], [2.286, 10.017, 15.653], [7.162, 3.071, 20.678], [5.423, 7.51, 12.112], [6.63, 7.518, 17.568], [9.054, 5.51, 18.644], [10.031, 3.205, 15.352], [4.445, 3.056, 20.864], [4.11, 4.117, 13.711], [5.324, 5.631, 14.803]]}, "structure_after_r2SCAN": {"cell_angstrom": [10.5, 10.5, 30.0], "elements": "O O Si O Si O O O O O Si Si O O O O O O O Si O O Si O O O O O Si O O O O Si O Si O Si O O Si O O O Si O O O Si O Si Si Si Si Si O O O O O O O O O Si Si Si Si O Si O Si O O O Hf O O O O O O O Hf Hf O O O O O Hf Hf O O O O O O Hf Hf O O Hf O Hf O O Hf Hf O Hf Hf O O Hf O Hf O O Hf O O O O O O Hf O Hf O O Hf O O O Hf O Hf Hf O O Hf Hf O O O O O O W W O W W O O O W O W O O Na O O O O O O Na O", "tags": "111011001000011111000100110010101011101010011011010000000011000001111111212212121112222111212211112111111221122112221222212122221122111211222112111111111111111111111111111", "positions_angstrom": [[2.179, 3.403, 11.674], [10.225, 4.7, 9.468], [2.033, 0.583, 9.426], [2.556, 7.418, 8.654], [1.301, 2.048, 11.757], [7.73, 1.717, 12.921], [2.048, 0.667, 7.827], [3.734, 3.728, 5.893], [1.608, 9.561, 9.779], [0.396, 8.59, 7.609], [4.088, 7.032, 8.303], [5.14, 9.681, 6.774], [4.251, 5.845, 7.216], [2.34, 0.984, 12.437], [4.144, 9.664, 11.645], [8.472, 4.058, 12.269], [0.149, 7.373, 9.82], [0.781, 5.657, 11.622], [7.866, 5.01, 7.504], [4.957, 4.532, 6.578], [5.914, 10.472, 7.976], [8.283, 10.463, 9.186], [1.022, 4.642, 8.467], [4.654, 8.32, 7.513], [6.605, 1.382, 10.519], [6.264, 8.905, 10.075], [7.579, 8.41, 7.805], [7.849, 2.363, 8.244], [8.947, 2.52, 12.187], [9.134, 9.117, 5.732], [-0.033, 2.223, 12.658], [1.551, 3.405, 7.555], [7.253, 4.201, 9.864], [1.189, 8.236, 8.957], [6.585, 9.967, 12.425], [10.15, 6.011, 10.496], [2.89, 4.326, 16.496], [7.139, 3.821, 8.324], [3.511, 5.607, 11.749], [9.204, 5.132, 5.361], [2.155, 4.926, 11.164], [6.347, 9.361, 5.699], [3.873, 10.435, 6.101], [2.241, 4.925, 9.523], [5.62, 9.004, 11.558], [7.524, 7.031, 5.618], [6.111, 5.231, 11.761], [1.007, 1.565, 10.219], [2.306, 0.413, 6.243], [3.478, 1.016, 10.066], [7.704, 5.474, 5.956], [7.001, 9.549, 8.799], [0.225, 5.644, 5.749], [2.143, 3.384, 6.013], [7.676, 8.526, 6.179], [5.615, 3.677, 7.794], [6.231, 4.824, 5.549], [2.024, 1.841, 5.51], [4.848, 6.556, 9.671], [9.026, 2.099, 10.625], [0.423, 7.21, 5.293], [0.58, 5.734, 7.342], [1.295, 9.807, 5.577], [1.266, 4.502, 5.184], [0.193, 8.676, 6.017], [4.931, 6.228, 11.268], [7.611, 4.95, 11.234], [7.964, 1.486, 9.607], [8.608, 6.201, 10.948], [6.496, 1.056, 12.118], [4.949, 1.551, 12.405], [3.741, 0.718, 11.653], [9.174, 6.878, 22.803], [9.6, 6.312, 15.573], [7.425, 9.631, 24.577], [5.678, 8.342, 24.197], [0.994, 10.058, 18.13], [2.179, 4.358, 22.614], [0.16, 0.534, 20.981], [3.929, 1.948, 24.636], [0.119, 3.252, 20.306], [4.861, 4.614, 18.57], [3.322, 8.656, 20.088], [9.181, 3.1, 24.202], [0.426, 0.514, 23.103], [5.683, 4.35, 22.617], [0.43, 1.948, 24.63], [3.742, 9.988, 17.291], [7.443, 8.453, 20.609], [7.512, 0.607, 21.034], [9.176, 8.343, 24.196], [0.328, 4.928, 19.224], [3.922, 9.633, 24.571], [7.426, 7.191, 24.624], [6.136, 2.106, 18.363], [2.315, 4.172, 19.189], [3.757, 5.807, 21.052], [5.543, 6.993, 19.734], [7.426, 5.759, 23.097], [5.381, 8.863, 20.57], [4.304, 0.294, 21.047], [0.231, 8.882, 15.789], [1.846, 10.162, 19.861], [1.751, 4.39, 14.165], [7.542, 7.016, 19.086], [3.924, 7.193, 24.623], [3.927, 4.388, 24.569], [2.379, 3.033, 20.741], [9.201, 9.486, 20.46], [0.422, 9.634, 24.568], [3.925, 5.762, 23.097], [8.868, 4.803, 16.669], [7.384, 5.722, 20.818], [7.431, 1.946, 24.638], [3.927, 0.514, 23.109], [0.428, 4.389, 24.565], [2.132, 7.138, 20.594], [5.68, 9.601, 22.619], [2.177, 6.881, 22.799], [5.681, 3.097, 24.204], [2.18, 1.629, 22.815], [8.607, 3.05, 18.255], [5.676, 6.875, 22.807], [0.403, 4.467, 17.22], [2.174, 9.604, 22.613], [9.179, 4.354, 22.614], [2.18, 3.1, 24.199], [5.68, 1.626, 22.822], [9.651, 9.893, 17.355], [2.388, 1.499, 19.652], [9.177, 1.629, 22.818], [7.428, 0.512, 23.11], [0.587, 5.862, 20.972], [8.255, 9.136, 15.972], [7.261, 3.42, 16.002], [2.176, 8.345, 24.193], [1.57, 1.95, 15.586], [5.716, 1.568, 20.254], [0.426, 5.764, 23.092], [7.431, 4.387, 24.572], [9.171, 9.604, 22.617], [5.592, 4.891, 20.499], [8.905, 2.169, 20.282], [0.427, 7.193, 24.619], [5.245, 8.643, 15.516], [8.971, 0.523, 19.036], [9.51, 8.338, 13.294], [4.182, 6.701, 17.085], [0.616, 8.534, 20.513], [9.312, 8.032, 14.971], [5.438, 9.683, 17.092], [6.27, 0.63, 16.392], [7.483, 2.076, 17.11], [1.081, 3.619, 15.572], [8.883, 1.099, 16.487], [7.097, 5.898, 17.053], [7.382, 7.152, 14.652], [6.052, 6.908, 15.801], [1.964, 6.453, 18.67], [3.377, 5.343, 17.867], [5.759, 10.09, 19.012], [9.042, 8.444, 18.648], [2.033, 10.271, 15.922], [7.104, 3.077, 20.548], [5.34, 7.537, 12.104], [6.392, 8.118, 17.578], [9.096, 5.696, 18.581], [9.794, 3.603, 15.209], [4.392, 3.068, 20.726], [3.973, 4.177, 13.869], [5.171, 5.725, 14.889]]}, "run_times": ["melt and quench of 2 cells with the learned potential PET-MAD, 64 runs (171 atoms): 2,325 to 6,696 s each on 4 vCPUs (AMD EPYC, Intel Xeon).", "r²SCAN relaxation, 127 runs (171 atoms): 141 to 1,203 s each on 16 vCPUs (AMD EPYC, Intel Xeon).", "HSE06 single point, 4 runs (171 atoms): 728 to 1,085 s each on 16 vCPUs (AMD EPYC, Intel Xeon)."]}